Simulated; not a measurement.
{"formula": "BaCa2MgSi2O8", "space_group": "P-3", "property": "point defect", "of": {"defect": "Si vacancy"}, "method": {"name": "HSE06 supercell at one k-point, with the atoms held where r²SCAN left them after a search in PBEsol, and corrected for its size", "program": "VASP 6.6.1, with our DFT code for the band gap and the permittivities, and pydefect 0.10.1 for the correction", "known_error": "This sort of defect wasn't checked systematically, but donors' levels deeper than 0.1 eV were 0.3 eV from measured ones on average, and anion vacancies' 0.5 eV."}, "notes": ["Charges from +4 to −4 were calculated, in a supercell of 112 atoms whose images lie 10.9 Å apart. There, at one mean-value k-point, away from Γ, VASP relaxed 63 defect structures with PBEsol, and then, with r²SCAN, the best at each charge that the defect held. A relaxation stops, often at its first step in the second functional, once it is predicted to gain under 4 meV more in the first or 8 meV in the second, and that gain is counted. One that runs out of steps may have up to 50 meV left. The size correction (after Kumagai and Oba) uses a static permittivity of 10.2 to 13.8 by axis.", "Only the nearest neighbours are listed, so longer bonds may be left out.", "The remaining notes are on the crystal's structure and ground state.", "The gap in r²SCAN is typically 20 to 30% too narrow, by our tests."], "caution": "Some of these results are doubtful; see the notes after them.", "values": {"host_band_gap_eV": 6.93, "stable_charges": null, "transition_levels": [{"charges": "+3/+2", "above_valence_band_eV": 0.26, "below_conduction_band_eV": 6.67}, {"charges": "+2/+1", "above_valence_band_eV": 1.77, "below_conduction_band_eV": 5.16}, {"charges": "+1/0", "above_valence_band_eV": 1.78, "below_conduction_band_eV": 5.15}, {"charges": "0/-1", "above_valence_band_eV": 3.0, "below_conduction_band_eV": 3.93}, {"charges": "-1/-3", "above_valence_band_eV": null, "below_conduction_band_eV": null}, {"charges": "-3/-4", "above_valence_band_eV": null, "below_conduction_band_eV": null}]}, "structure": {"cell": {"a": 5.425, "c": 6.8}, "sites": [["Ba", "1a", 0, 0, 0], ["Ca", "2d", "1/3", "2/3", 0.3407], ["Mg", "1b", 0, 0, 0.5], ["Si", "2d", "1/3", "2/3", 0.7727], ["O", "2d", "1/3", "2/3", 0.0085], ["O", "6g", 0.1163, 0.3544, 0.6752]], "relaxed_in": "r²SCAN", "starting_structure": "a measured one from the Crystallography Open Database"}, "ground_state": {"method": "r²SCAN", "program": "our DFT code", "energy_above_hull_meV_per_atom": 0, "magnetic_order": "none"}, "notes_on_the_results": {"notes": ["VASP then ran HSE06 on eight of the defect's structures and on the perfect cell, with the atoms held. Those are the states that were stable in r²SCAN or might become so, and the hybrid hasn't tested any other charge. The valence-band top is the perfect cell's highest level, moved by r²SCAN's step from its k-point to the true top, and the gap of 6.9 eV is HSE06's by our DFT code.", "At a charge of −2 its lowest structure was run only without spin, between two states that have spin. So a lower state there may have been missed, and the level that skips it isn't settled.", "A hybrid can put a charge's structures and spins in another order than r²SCAN does, and tends to favour bonds between anions. So any other one that r²SCAN had relaxed was to be repeated too, if by r²SCAN's differences of energy it would come within 0.2 eV of being stable in HSE06, within 0.5 eV at a charge that HSE06 hadn't yet run, or within 0.8 eV where it has more such bonds than r²SCAN's choice. That added two runs, at a charge of +2 and −2. For the charge of −2, a state with one more such bond and no unpaired electron lies 0.19 eV below the first one that HSE06 ran, and takes its place. r²SCAN had put it 0.19 eV above its own choice.", "As the Fermi level rises through the gap, the defect's charge seems to go from +3 to +2, then +1, then 0, then −1, then −3, then −4. (+3/+2) lies 0.26 eV above the valence-band top and 6.67 eV below the conduction-band bottom. (+2/+1) lies 1.77 eV above the valence-band top and 5.16 eV below the conduction-band bottom. (+1/0) lies 1.78 eV above the valence-band top and 5.15 eV below the conduction-band bottom. (0/−1) lies 3.00 eV above the valence-band top and 3.93 eV below the conduction-band bottom. (−1/−3) isn't settled, and came out 3.11 eV above the valence-band top and 3.83 eV below the conduction-band bottom. It takes more than one electron at once (negative U), and there the charge −2 lies 0.21 eV higher.", "At a charge of −4, its 4 nearest O (at first 1.60 to 1.64 Å away) move by 0.2 to 0.4 Å outwards. At a charge of −3, with one unpaired electron and 86% of the atoms' spin on one O, its 4 nearest O (at first 1.60 to 1.64 Å away) move about 0.2 Å outwards. At a charge of −1, with one unpaired electron and 84% of the atoms' spin on two O, one O atom nearby moves 1.8 Å, into the empty site, and then has 1 O at 1.40 Å. At a charge of 0, one O atom nearby moves 1.8 Å, into the empty site, and then has 2 O at 1.45 to 1.48 Å. At a charge of +1, with one unpaired electron and 73% of the atoms' spin on two O, one O atom nearby moves 2.1 Å, into the empty site, and then has 1 O at 1.40 Å, while one other O atom moves 1.1 Å, and 4 atoms have between them formed 2 O–O bonds of 1.40 to 1.44 Å. At a charge of +2, one O atom nearby moves 2.0 Å, into the empty site, and then has 1 O at 1.37 Å, while one other O atom moves 1.0 Å towards the site, and 4 atoms have between them formed 2 O–O bonds of 1.38 Å. At a charge of +3, with one unpaired electron and 90% of the atoms' spin on two O, one O atom nearby moves 2.0 Å, into the empty site, and then has 1 O at 1.31 Å, while one other O atom moves 1.6 Å, and 4 atoms have between them formed 2 O–O bonds of 1.30 Å.", "At a charge of +3, HSE06 leaves a force of 2.1 eV/Å, net of any in the perfect cell, on an atom, so that state might gain up to some tenths of an eV by relaxing.", "At a charge of +4 and +2 at least one starting structure didn't settle, or rearranged the whole cell, and is left out. At a charge of −2 or above, the vacancy's holes can bond the anions around it in many ways. So further starting structures brought those anions together, or moved one towards the empty site. The most promising new structures, if any, were also relaxed in r²SCAN, and count where it finds them clearly lower. A still lower one isn't ruled out. That near the valence-band top, and at so high a charge, (+3/+2) may not lie in the gap at all, given the error of the correction for the cell's size.", "The charge +1 is stable by only 0.01 eV, which is within this method's error, so it may not be stable at all. In the study in r²SCAN, the last hole at a charge of +3 is bound hardly more deeply, if at all, than one that traps itself in the perfect crystal, which gains 1.03 eV with its self-interaction avoided. So it may belong or pass to the host, and that charge may not be stable. HSE06 often makes so wide a gap too narrow, by a few tenths of an eV or, in the widest, by over 2 eV, so levels may lie further from one edge or both than is given, and one just inside the true gap may be missed.", "Separate calculations, on this crystal or similar ones, suggest that, at a charge of −4, the vacancy may have a lower structure than this search found, in which an atom of another element has left its own site for the empty one. So the values that this is estimated to change most aren't given, and others may be off by some tenths of an eV. The other values and notes are for the structures that were found, which may persist behind a barrier that wasn't calculated.", "The remaining notes are on the crystal's structure and ground state.", "Learned potentials relaxed some other structures of this formula and put them higher, and DFT didn't calculate them, so one may still be lower."]}, "run_times": {"this_property": ["Our DFT code, r²SCAN single point (14 atoms, 72 k-points): 8 s on 4 vCPUs (AMD EPYC).", "Our DFT code, HSE06 single point with band energies (14 atoms, 36 k-points, bands at 1 k-point): 34 s on 16 vCPUs (AMD EPYC).", "Our DFT code, r²SCAN single point with band energies (14 atoms, 135 k-points, bands at 4 k-points): 8 s on 4 vCPUs (AMD EPYC).", "Our DFT code, r²SCAN DFPT Γ-point phonons, permittivity and Born charges with their ground state (14 atoms, 72 k-points, further k-points of its own for the field's response): 18 s on 16 vCPUs (AMD EPYC).", "pydefect, finite-size charge corrections, 66 runs: 2 to 4 s each on 4 vCPUs, summing to 2.6 min.", "Its runs, timed or not, include those on the perfect crystal, and the semilocal search for the defect's structures."]}}